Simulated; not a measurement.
{"formula": "Cs2AgMnCl5", "space_group": "Cmc2_1", "property": "Bader charges", "method": {"name": "r²SCAN+U+rVV10 (U = 1.7 eV on Mn), with Bader's analysis of the density", "program": "our DFT code", "known_error": "In our tests on over 100 crystals, our DFT code's and VASP's mean charges of an element differed by 0.01 e in the median, and by about 0.3 e at most, in perchlorates, where our DFT code's match a calculation with all the electrons."}, "notes": ["Sites are numbered by element in the order of the structure's list, and are given only where an element's atoms differ by 0.05 e or more.", "A Bader charge is not an oxidation state: in a salt it's usually smaller, and in an alloy it also counts how the atoms share the space.", "Our own script averages the atoms' charges, and gives any maximum of the density on a bond between two like atoms of a non-metal or metalloid to those atoms.", "The remaining notes are on the crystal's structure and ground state.", "In our tests on five chlorides and bromides, the gap in r²SCAN with a U was up to 1.5 eV too narrow.", "r²SCAN+U+rVV10 can choose the wrong magnetic order, or give one to a crystal that really has none."], "structure": {"cell": {"a": 4.292, "b": 18.956, "c": 13.262}, "sites": [["Cs", "4a", 0, 0.1162, 0], ["Cs", "4a", 0, 0.1285, 0.3823], ["Ag", "4a", 0, 0.2284, 0.7039], ["Mn", "4a", 0, 0.4077, 0.169], ["Cl", "4a", 0, 0.0451, 0.7355], ["Cl", "4a", 0, 0.2986, 0.0653], ["Cl", "4a", 0, 0.3155, 0.316], ["Cl", "4a", 0, 0.3604, 0.692], ["Cl", "4a", 0, 0.4776, 0.0156]], "relaxed_in": "r²SCAN+U+rVV10 (U = 1.7 eV on Mn)", "starting_structure": "a calculated one from the Alexandria database"}, "values": {"mean_charges_e": {"Cs": 0.86, "Ag": 0.57, "Mn": 1.43, "Cl": -0.74}, "charges_of_unlike_sites_e": {"Cl1": -0.75, "Cl2": -0.73, "Cl3": -0.72, "Cl4": -0.74, "Cl5": -0.78}, "mean_basin_volumes_Å3": {"Cs": 36.5, "Ag": 21.7, "Mn": 12.8, "Cl": 32.2}}, "ground_state": {"method": "r²SCAN+U+rVV10", "program": "our DFT code", "energy_above_hull_meV_per_atom": 64, "magnetic_order": "antiferromagnetic"}, "run_times": {"this_property": ["Our DFT code, r²SCAN+U+rVV10 single point with Bader charges (36 atoms, 40 k-points, spin-polarised): 2.6 min on 16 vCPUs (Intel Xeon)."]}}